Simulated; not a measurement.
{"formula": "Ti2Zn2Sn", "space_group": "Cmmm", "property": "relaxed structure and formation energy", "method": {"name": "r²SCAN", "program": "dft", "known_error": "On alloys and other crystals with few anions or none in our tests, it missed measured formation enthalpies by 0.05 eV per atom and volumes by 1.5% on average. Its competing phases and elements may have used any of our builds. Put on one zero, their energies agreed within 0.13 meV per atom in nine of ten, but about one magnetic run in fifty ended in another state."}, "notes": ["A learned potential took the relaxation's first steps, and DFT finished it. No distortion of lower symmetry was looked for, except any that an order of spins or orbitals brings, so the crystal may be unstable against one.", "The values with spin–orbit coupling rest on a further run, with no atom moved and the spins started along c. All the others leave it out.", "The hull is built from a list of measured and predicted phases of these elements, in the same method. Most of those were relaxed by a learned potential and then loosely by DFT, which in a few left the potential's cell as it was.", "In our tests the cohesive energies of 22 transition metals missed by 0.4 eV per atom on average, and a compound carries its elements' errors in proportion.", "The states at the Fermi level are averaged over about 0.1 eV.", "The formation energy is relative to ω-Ti (lower in r²SCAN than its usual form), hcp Zn and grey Sn.", "Our list of phases has no other structure of this formula, so none was compared.", "r²SCAN puts grey tin, the reference for Sn, about 0.1 eV per atom too far below white tin, the metal (against the real difference in Mehl et al., arXiv:2010.07168). So a metal's formation energy can be about 0.1 eV too high for each Sn atom, as our fit to measured intermetallics also finds, with a wide scatter. That changes its energy above the hull only where elemental Sn is a competing phase."], "caution": "Some of these results are doubtful; see the notes after them.", "values": {"formation_energy_eV_per_atom": -0.257, "energy_above_hull_meV_per_atom": 79, "cohesive_energy_eV_per_atom": 3.37, "band_gap_eV": 0.0, "states_at_fermi_level_per_eV_per_atom": 0.4, "unenhanced_sommerfeld_coefficient_mJ_per_K2_per_mol_of_atoms": 0.95, "density_g_per_cm3": 6.93, "volume_Å3_per_atom": 16.53, "magnetic_order": "antiferromagnetic", "kind_of_order_is_decided_in_this_method": false, "net_moment_μB_per_formula_unit": 0.0, "formation_energy_with_spin_orbit_eV_per_atom": -0.257, "band_gap_with_spin_orbit_eV": 0.0, "states_at_fermi_level_with_spin_orbit_per_eV_per_atom": 0.41, "dimensions_of_bonding": 3, "is_polar": false, "nearest_neighbours_Å": {"Zn–Zn": 2.41, "Zn–Sn": 2.66, "Ti–Zn": 2.78}, "neighbours": {"Ti": "6 Zn (2 at 2.78 and 4 at 2.83 Å), 4 Sn at 3.00 Å and 3 Ti (2 at 3.02 and 1 at 3.03 Å)", "Zn": "4 Zn (2 at 2.41 and 2 at 3.02 Å), 1 Sn at 2.66 Å and 6 Ti (2 at 2.78 and 4 at 2.83 Å)", "Sn": "2 Zn at 2.66 Å (180° apart), 8 Ti at 3.00 Å and 2 Sn at 3.02 Å [cuboctahedron]"}, "lowest_mixture_of_other_formulas": [{"formula": "Ti5ZnSn3", "space_group": "P6_3/mcm", "share_of_atoms": 0.45, "formation_energy_eV_per_atom": -0.424, "structure_is_by_analogy": true}, {"formula": "Ti2Zn5Sn", "space_group": "Pbam", "share_of_atoms": 0.4, "formation_energy_eV_per_atom": -0.253, "structure_is_by_analogy": true}, {"formula": "TiZn2", "space_group": "P6_3/mmc", "share_of_atoms": 0.15, "formation_energy_eV_per_atom": -0.29, "structure_is_from": "the Materials Project"}], "energy_above_that_mixture_meV_per_atom": 79}, "structure": {"cell": {"a": 4.199, "b": 13.03, "c": 3.022}, "sites": [["Ti", "4i", 0, 0.1164, 0], ["Zn", "4j", 0, 0.2956, 0.5], ["Sn", "2c", 0.5, 0, 0.5]], "relaxed_in": "r²SCAN", "before_relaxation": {"source": "a calculated one from the Alexandria database", "space_group": "Cmmm", "cell": {"a": 4.24, "b": 13.156, "c": 3.026}, "sites": [["Ti", "4i", 0, 0.1158, 0], ["Zn", "4j", 0, 0.2955, 0.5], ["Sn", "2c", 0.5, 0, 0.5]]}}, "notes_on_the_results": {"notes": ["The magnetic order is undecided, since the lowest states are too close to rank with confidence. DFT often gives a metal weak moments that the real one lacks, so this one's may not be real."]}, "run_times": {"relaxation_and_ground_state": ["The learned potential PET-MAD, first guess at the structure, which DFT may not use (5 atoms): 13 s on 4 vCPUs (Intel Xeon).", "r²SCAN single point, 12 runs: from 7 s (5 atoms, 384 k-points, light settings) to 27 s (5 atoms, 1,056 k-points, spin-polarised) on 4 vCPUs (AMD EPYC), summing to 3.3 min.", "r²SCAN single point, 5 runs (10 atoms, spin-polarised): from 6 s (192 k-points, light settings) to 14 s (528 k-points) on 16 vCPUs (AMD EPYC), summing to 47 s.", "r²SCAN relaxation (5 atoms, 432 k-points, spin-polarised, 6 steps): 9 s on 16 vCPUs (AMD EPYC).", "r²SCAN single point with band energies (10 atoms, 528 k-points, bands at 360 k-points, spin-polarised): 42 s on 16 vCPUs (AMD EPYC).", "r²SCAN single point with density of states (10 atoms, 120 k-points, 960-point k-mesh for the density of states, spin-polarised): 14 s on 16 vCPUs (AMD EPYC).", "r²SCAN+SOC single point with density of states (10 atoms, 120 k-points, 960-point k-mesh for the density of states): 60 s on 16 vCPUs (AMD EPYC).", "Together these used 60 vCPU-minutes."]}}